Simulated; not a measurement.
{"formula": "Al2SiO4(OH)2", "space_group": "Pnma", "property": "relaxed structure and ground state", "method": {"name": "PBE+D3", "program": "dft", "in_general": "The crystal is relaxed with density functional theory in a plane-wave PAW code, using PBE+D3, with spin. That is PBE, a GGA functional, with the D3(BJ) correction for dispersion forces. DFT starts from a learned potential's guess (PET-MAD or PET-OMat) where that lies near the starting structure, and from the starting structure too where the guess goes far. A few collinear magnetic orders are tried wherever a moment survives, and the relaxation keeps the starting symmetry unless such an order lowers it. All this is at 0 K, for perfectly ordered crystals, without zero-point energy, spin–orbit coupling or a Hubbard U.", "caveats": ["The real crystal has each H in one of two places at random. This is an ordered model of it."]}, "values": {"volume_Å3_per_atom": 8.2, "density_g_per_cm3": 3.32, "formation_energy_eV_per_atom": -2.44, "band_gap_eV": 5.35, "least_direct_gap_eV": 5.35, "magnetic_order": "none"}, "structure": {"cell": {"a": 9.001, "b": 8.565, "c": 4.678}, "sites": [["Al", "8d", 0.1301, 0.0804, 0.0957], ["H", "8d", 0.222, 0.1365, 0.5554], ["Si", "4c", 0.4394, 0.25, 0.8984], ["O", "4c", 0.0295, 0.25, 0.2938], ["O", "4c", 0.2541, 0.25, 0.9285], ["O", "8d", 0.0071, 0.5944, 0.2137], ["O", "8d", 0.2478, 0.5636, 0.9076]], "relaxed_in": "PBE+D3", "starting_structure": "a calculated one from the Open Quantum Materials Database", "before_relaxation": {"space_group": "Pnma", "cell": {"a": 8.948, "b": 8.479, "c": 4.662}, "sites": [["Al", "8d", 0.1298, 0.0802, 0.0974], ["H", "8d", 0.2211, 0.1383, 0.5615], ["Si", "4c", 0.4392, 0.25, 0.9004], ["O", "4c", 0.0276, 0.25, 0.2897], ["O", "4c", 0.2531, 0.25, 0.9283], ["O", "8d", 0.0061, 0.5933, 0.2162], ["O", "8d", 0.2482, 0.5652, 0.9115]]}}, "notes_on_the_results": {"notes": ["Relaxed Al₂SiO₄(OH)₂: space group Pnma, 44 atoms in the primitive cell, 8.20 Å³ per atom, 3.32 g/cm³", "Neighbours: Al has 6 O at 1.83 to 1.99 Å [AlO₆ octahedron, angles 84 to 100°]. H has 1 O at 0.97 Å, and faces 1 O at 2.02 Å (O–H···O 152°). Si has 4 O (1 at 1.65, 2 at 1.66 and 1 at 1.67 Å) [SiO₄ tetrahedron, angles 107 to 115°]. O1, O2 and O3 have 1 Si at 1.65 to 1.67 Å and 2 Al at 1.91 to 1.99 Å. O4 has 1 H at 0.97 Å and 2 Al at 1.83 and 1.85 Å (Al–O–Al 141°). The shortest Al–Al distance is 2.86 Å and Al–Si 3.22 Å.", "Formation energy: −2.440 eV per atom, from fcc Al (space group Fm-3m), H₂ molecules, Si (space group Fd-3m) and O₂ molecules.", "Magnetism: no moments survive from a start with parallel spins.", "Band gap (PBE+D3): 5.35 eV, direct, at Γ."]}, "run_times": {"this_calculation": ["The learned potential PET-MAD, first guess at the structure, which DFT may not use (44 atoms): 22 s on 4 vCPUs (AMD EPYC).", "PBE+D3 single point (44 atoms, 24 k-points, spin-polarised): 11 s on 4 vCPUs (AMD EPYC).", "PBE+D3 single point (44 atoms, 108 k-points): 14 s on 16 vCPUs (AMD EPYC).", "PBE+D3 relaxation (44 atoms, 24 k-points, 7 steps): 6 s on 16 vCPUs (AMD EPYC).", "PBE+D3 single point with band energies (44 atoms, 24 k-points, bands at 52 k-points): 6 s on 16 vCPUs (AMD EPYC).", "PBE+D3 single point with band energies (44 atoms, 24 k-points, bands at 10 k-points): 8 s on 4 vCPUs (AMD EPYC).", "s-dftd3, D3 dispersion energies at several volumes (44 atoms): 2 s on 4 vCPUs (AMD EPYC).", "Together these used 9.8 vCPU-minutes."]}}